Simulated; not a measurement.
{"formula": "ScTeI", "space_group": "Pmmn", "property": "refractive index and optical absorption", "method": {"name": "r²SCAN+rVV10 by independent particles, moved to HSE06's gap, without excitons, local fields, phonons or spin–orbit coupling", "program": "dft", "known_error": "In our tests on 54 crystals with direct gaps over 1.2 eV, it missed the refractive index measured below the gap by 3% on average, while Abbe numbers were about a quarter too high, and absorption near the edge was often only half the measured."}, "notes": ["Local fields would lower the index and the absorption most for light polarised perpendicular to its layers. In our tests on four layered semiconductors, that index less the one within the layers was 0.2 to 0.6 too high, so a large birefringence may be half the real one, and a small one many times too small or of the wrong sign. If p, d or f levels of Te and I form a band edge, spin–orbit coupling mixes them, which can brighten a weak or forbidden transition, though not one that parity forbids, and can shrink the spread between polarisations.", "The onsets share the error of HSE06's gap. In our tests on 150 semiconductors to which it gave 1 to 4 eV, HSE06 missed the measured gap by 0.3 eV on average, and was up to about 1 eV too narrow in ionic ones.", "The remaining notes are on the crystal's structure and ground state.", "With spin–orbit coupling a gap in r²SCAN+rVV10 is usually too narrow, so it needn't be nearer the real one than the gap without."], "caution": "Some of these results are doubtful; see the notes after them.", "values": {"refractive_index_at_long_wavelengths": 2.73, "electronic_permittivity": 7.46, "refractive_index_at_589_nm": 3.31, "refractive_index_at_589_nm_by_polarisation": {"along a": 3.48, "along b": 3.55, "along c": 2.87}, "birefringence_at_long_wavelengths": 0.332, "birefringence_at_589_nm": 0.681, "abbe_number": null, "onset_of_direct_absorption_at_1_per_μm_eV": 1.9, "onset_above_band_gap_eV": 0.49, "onset_of_direct_absorption_at_10_per_μm_eV": 2.46, "direct_absorption_at_589_nm_per_μm": 6.3, "efficiency_of_an_ideal_solar_cell_0.5_μm_thick_by_direct_absorption_percent": 17.3}, "structure": {"origin_choice": 2, "cell": {"a": 4.083, "b": 5.824, "c": 8.488}, "sites": [["Sc", "2a", 0.25, 0.25, 0.1288], ["Te", "2b", 0.25, 0.75, 0.1158], ["I", "2b", 0.25, 0.75, 0.6305]], "relaxed_in": "r²SCAN+rVV10", "starting_structure": "a calculated one, made by putting other elements into a structure from the Materials Project or the Crystallography Open Database and relaxing it with the learned potential PET-OMat"}, "ground_state": {"method": "r²SCAN+rVV10", "program": "dft", "energy_above_hull_meV_per_atom": 5, "magnetic_order": "none"}, "notes_on_the_results": {"notes": ["Every transition is moved up by 0.46 eV, which makes the least direct gap 1.43 eV, as in HSE06. The band gap in HSE06 is 1.40 eV, and without phonons nothing is absorbed between the two.", "The transition across r²SCAN+rVV10's least direct gap, at Γ, is forbidden or nearly so: its Kane energy 2|p|²/m is under 0.01 eV. The first transition at that point whose mean Kane energy is 1 eV or more lies 0.45 eV higher.", "Direct absorption that is under 1 per μm, but can still matter in a thick piece, begins at the least direct gap of 1.43 eV.", "Some polarisation reaches 1 per μm at 1.87 eV, and at 2.47 eV all of them do, a spread of 0.60 eV. By axis, it is first reached at 1.98 eV along a, 1.87 eV along b and 2.47 eV along c.", "Up to 8 eV, the mean ε₂, smoothed by 0.1 eV, has peaks of 11 at 3.0 eV and 5.7 at 7.5 eV.", "Light of 589 nm lies above the direct gap, so the index there is the real part of a complex one, which we haven't tested and which can change fast with the wavelength. The mean index rises by 0.5384 from 656 to 486 nm, for an Abbe number of 4.3, which doesn't count, since the crystal absorbs at or near those wavelengths.", "Sunlight (AM1.5G) offers 32.8 mA/cm² above the band gap of 1.40 eV, of which a film 500 nm thick on a mirror, with no reflection at its front, absorbs 17.3. With only the radiative loss of a perfect absorber with that gap, a film's efficiency would be 17.3%.", "Spin–orbit coupling, which is left out, narrows the least direct gap by 0.23 eV, and may move the onsets by as much. The absorption at 589 nm could then be much stronger.", "The remaining notes are on the crystal's structure and ground state.", "At its size, the gap in r²SCAN+rVV10 is typically 20 to 40% too narrow, by our tests, and can be under half the real one."]}, "run_times": {"this_property": ["HSE06 single point with band energies (6 atoms, 108 k-points, bands at 4 k-points): 9 s on 16 vCPUs (AMD EPYC).", "r²SCAN+rVV10 single point with independent-particle optics (6 atoms, 168 k-points, 84-point k-mesh for the optics, 90 bands, k·p interpolation between the k-points): 23 s on 4 vCPUs (AMD EPYC).", "r²SCAN+rVV10 single point with independent-particle optics (6 atoms, 168 k-points, 1 k-point for the optics, 21 empty bands): 11 s on 4 vCPUs (AMD EPYC).", "Together these used 4.7 vCPU-minutes."]}}